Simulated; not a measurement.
{"material": "amorphous Ge₂₈Se₄₉Te₂₃", "nominal_atomic_percent": {"Ge": 28.0, "Se": 49.0, "Te": 23.0}, "how_its_cells_were_made": "A learned potential (a NEP) cooled 6 melts of about 100 atoms (starting temperature 1200 K) at 0.7 K/ps, under 0.3 GPa, and another, PET-MAD, annealed them. VASP, in r²SCAN+rVV10 without spin, then relaxed each glass's atoms and volume at 0 K. The melts were cooled under a load, which was chosen to bring six trial glasses near their measured densities. So fast a quench leaves more disorder than a real glass has, and the composition may really crystallise or unmix.", "cells": 6, "density": {"method": "The volume that VASP's r²SCAN+rVV10 gave after the learned potential's quench.", "known_error": "It was about 4% under the measured density in 32 chalcogenide glasses and films.", "g_per_cm3": 4.58}, "thermal_conductivity": {"method": "Calculated by the harmonic theory of Allen and Feldman, in r²SCAN+rVV10 without spin, by our plane-wave PAW DFT code. That relaxed each cell's atoms again at its volume, to 0.003 eV/Å, and found its force constants by perturbation theory, at 300 eV and Γ. They were interpolated to 4×4×4 wavevectors, with the long-ranged forces of the Born charges. A mode's diffusivity sums its couplings to the others by the heat flux, and we gave that sum's delta function a Gaussian's standard deviation of 0.35 to 0.36 meV, which is four spacings of the lower half of the modes. The modes have Bose–Einstein statistics, and the structure is frozen at every temperature. Anharmonicity, the long free paths of sound waves, any electrons' heat and a film's interfaces are left out.", "known_error": "It usually reads low, and it failed its check on changes. For about 35 chalcogenide glasses and films at room temperature, it gave a median of about 0.75 of the measured value, and 0.6 to 1.15 for eight in ten. Most bulk selenides read about 0.7, as did Ge₂Sb₂Te₅, the best-measured film, while one laboratory's films and two Te-rich glasses mostly read high. It followed the changes among bulk Ge–Ga–Se glasses, but among like tellurides it did worse than assuming none. Other temperatures are unchecked, and many such glasses soften or crystallise below 600 K.", "numerical_tests": "In tests on about ten chalcogenide cells, another k-point moved the value at 300 K by up to 4%, and the recommended 500 eV by about 1% at most. Leaving out the Born charges' forces lowered it by 2 to 6%. VASP's force constants, with our own sum, gave 7% more in one cell. Twice the atoms moved GeSe₂'s by −1 ± 3%.", "at_300_k_w_per_m_k": 0.135, "its_standard_error_over_the_cells": 0.003, "by_cell_at_300_k_w_per_m_k": {"1": 0.148, "2": 0.132, "3": 0.131, "4": 0.137, "5": 0.127, "6": 0.134}, "thermal_diffusivity_at_300_k_mm2_per_s": 0.11, "by_temperature_w_per_m_k": {"100 K": 0.122, "150 K": 0.129, "200 K": 0.132, "250 K": 0.134, "300 K": 0.135, "400 K": 0.136, "500 K": 0.136, "600 K": 0.137}}, "minimum_thermal_conductivity": {"method": "Cahill and Pohl's formula, for comparison, with the speeds of sound from Voigt's averages of VASP's r²SCAN+rVV10 elastic constants. For those a learned potential proposed how the ions follow a strain.", "known_error": "It reads high. For about 35 chalcogenides, the value at 300 K was a median 1.3 times the measured one, and 1.1 to 2.1 for eight in ten. Such cells' Young's moduli average about 14% under the measured ones, so the speeds are probably a little low.", "longitudinal_and_transverse_speeds_km_per_s": [2.16, 1.18], "at_300_k_w_per_m_k": 0.25, "at_high_temperature_w_per_m_k": 0.25}, "thermodynamics": {"method": "Our harmonic sums over the same r²SCAN+rVV10 modes of our DFT code, at constant volume.", "known_error": "They weren't checked against measurements. They leave out anharmonicity, expansion, the glass transition and the configurational entropy.", "heat_capacity_j_per_g_k": {"100 K": 0.199, "150 K": 0.236, "200 K": 0.253, "250 K": 0.263, "300 K": 0.268, "400 K": 0.274, "500 K": 0.277, "600 K": 0.279}, "vibrational_entropy_at_300_k_j_per_k_and_mole_of_atoms": 42.3, "zero_point_energy_mev_per_atom": 25.9}, "vibrations": {"method": "Our sums over the same harmonic r²SCAN+rVV10 modes and Allen–Feldman diffusivities of our DFT code, with the cells pooled. A participation ratio is 1 where all atoms share a mode's energy equally.", "known_error": "They weren't checked against measurements. In four cells of various glasses, VASP's wavenumbers agreed within about 5 cm⁻¹ (root mean square). So small a cell describes the lowest band poorly, and overstates a localised mode's participation ratio.", "columns": ["per cent of the modes", "their mean diffusivity in mm²/s", "per cent of the conductivity at 300 K", "their mean participation ratio at Γ", "per cent of the infrared intensity at Γ, by the Born charges of every cell"], "by_wavenumber_per_cm": {"0 to 20": [2.9, 0.454, 12.5, 0.38, 0.2], "20 to 40": [9.1, 0.277, 24.2, 0.44, 1.1], "40 to 60": [11.3, 0.197, 21.1, 0.43, 2.2], "60 to 80": [12.4, 0.144, 16.9, 0.44, 2.8], "80 to 100": [10.8, 0.105, 10.7, 0.42, 3.9], "100 to 120": [7.1, 0.073, 4.9, 0.32, 3.7], "120 to 140": [4.2, 0.042, 1.6, 0.22, 3.0], "140 to 160": [3.4, 0.019, 0.6, 0.12, 3.3], "160 to 180": [4.6, 0.013, 0.5, 0.1, 4.1], "180 to 200": [4.8, 0.013, 0.5, 0.11, 4.6], "200 to 220": [4.2, 0.01, 0.4, 0.07, 4.9], "220 to 240": [5.0, 0.017, 0.7, 0.1, 13.3], "240 to 260": [5.9, 0.044, 2.2, 0.16, 24.9], "260 to 280": [5.0, 0.036, 1.5, 0.14, 12.8], "280 to 300": [5.5, 0.028, 1.2, 0.14, 8.8], "300 to 320": [3.7, 0.015, 0.5, 0.09, 5.9], "320 to 340": [0.3, 0.011, 0.0, 0.07, 0.4]}}, "dielectric_response": {"method": "Perturbation theory in r²SCAN+rVV10 by our DFT code, on one shifted k-point, with the ions' part from the harmonic modes at Γ. One soft mode can dominate that part in a cell, so these are medians over every cell.", "known_error": "These weren't checked against measurements, and defect levels in a quenched cell's gap can inflate them. In 99 chalcogenide cells the electronic constant was a median 6% above that of a method in VASP, and the static one 9%. In cells 1, 2, 4, 5 and 6, the program warned that the k-points may be too few for this response.", "electronic_dielectric_constant": 8.41, "static_dielectric_constant": 12.8, "mean_born_charges_e": {"Ge": 2.42, "Se": -1.35, "Te": -0.07}}, "run_times": ["r²SCAN+rVV10 relaxation, perturbation theory with a field and Allen–Feldman sums in our DFT code, 6 runs (100 atoms): 1,106 to 2,714 s each on 16 vCPUs (AMD EPYC)."]}